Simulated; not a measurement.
{"formula": "Sr2IrPtZn6", "space_group": "Fm-3m", "property": "plasma frequency and Fermi velocity", "method": {"name": "r²SCAN", "program": "The DFT code and BoltzTraP2 26.3.1", "known_error": "In our tests on 28 metals, its plasma frequencies missed the measured ones by 13% in the median and were mostly too high, most of all in the magnets Fe and FeSn, at 1.7 and 2.6 times the measured."}, "notes": ["BoltzTraP2 interpolated the bands from 1540 irreducible k-points. The sums over the Fermi surface are at 300 K, without spin–orbit coupling. The plasma frequency is Drude's, unscreened. All electrons are taken to have one mean free path λ, which isn't calculated. Correlations that make electrons heavier are left out."], "structure": {"cell": {"a": 9.629}, "sites": [["Sr", "8c", 0.25, 0.25, 0.25], ["Ir", "4a", 0, 0, 0], ["Pt", "4b", 0.5, 0.5, 0.5], ["Zn", "24e", 0.2489, 0, 0]], "relaxed_in": "r²SCAN", "starting_structure": "a calculated one from the Alexandria database"}, "values": {"plasma_frequency_eV": 4.0, "rms_fermi_velocity_1e5_m_per_s": 8.7, "resistivity_times_mean_free_path_1e-16_ohm_m2": 28.8}, "ground_state": {"method": "r²SCAN", "program": "dft", "energy_above_hull_meV_per_atom": 51, "magnetic_order": "none"}, "notes_on_the_results": {"notes": ["On their own k-mesh, these sums have 0.18 states per eV and atom at the Fermi level."]}, "run_times": {"this_property": ["r²SCAN single point with band energies, 2 runs (10 atoms, 6×6×6 k-mesh): 8 s (bands at 20 k-points) and 14 s (bands at 45 k-points) on 4 vCPUs (AMD EPYC).", "r²SCAN single point with band energies, 9 runs (10 atoms, 6×6×6 k-mesh): from 11 s (bands at 104 k-points) to 49 s (bands at 320 k-points) on 16 vCPUs, summing to 3.5 min.", "BoltzTraP2, band interpolation and Boltzmann transport, 6 runs (10 atoms, 4 bands): from 9 s (20 irreducible k-points) to 46 s (1,540 irreducible k-points) on 4 vCPUs (AMD EPYC), summing to 96 s.", "Together these used 65 vCPU-minutes."]}}